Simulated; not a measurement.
{"formula": "TiSnO4", "space_group": "Cm", "property": "point defect", "of": {"defect": "Sn on Ti's site", "site": ["Ti", "2a", 0, 0, 0]}, "method": {"name": "r²SCAN supercell at one k-point, searched from several starting structures in PBEsol, corrected for its size, and set against HSE06's band edges", "program": "VASP 6.6.1, with our DFT code for the band edges and the permittivity, and pydefect 0.10.1 for the correction"}, "notes": ["O₂ is taken as no richer than at 1000 K and 1 bar, and all else is at 0 K.", "An electron that might trap itself beside it wasn't sought. Only the nearest neighbours are listed, so longer bonds may be left out. In such a compound of Ti, HSE06's gap may be too wide as well as too narrow, and the levels' depths err with it. The edges' error also passes into the formation energies of charged states, and of those with a shallow or localised carrier.", "The remaining notes are on the crystal's structure and ground state.", "The gap in r²SCAN is typically 20 to 30% too narrow, by our tests."], "caution": "Some of these results are doubtful; see the notes after them.", "structure": {"cell": {"a": 9.078, "b": 6.603, "c": 7.346, "beta": 112.33}, "sites": [["Ti", "2a", 0, 0, 0], ["Ti", "2a", 0.02, 0, 0.5073], ["Ti", "2a", 0.3414, 0, 0.8175], ["Sn", "2a", 0.343, 0, 0.317], ["Sn", "2a", 0.6761, 0, 0.1499], ["Sn", "2a", 0.6811, 0, 0.6532], ["O", "2a", 0.1153, 0, 0.7772], ["O", "2a", 0.2446, 0, 0.5303], ["O", "2a", 0.4383, 0, 0.1052], ["O", "2a", 0.5667, 0, 0.8463], ["O", "2a", 0.7909, 0, 0.4534], ["O", "2a", 0.9136, 0, 0.1893], ["O", "4b", 0.0144, 0.297, 0.4802], ["O", "4b", 0.1692, 0.1922, 0.1442], ["O", "4b", 0.351, 0.3019, 0.829]], "relaxed_in": "r²SCAN", "starting_structure": "a calculated one from the Materials Project"}, "values": {"host_band_gap_eV": 3.67, "stable_charges": [0], "transition_levels": [], "formation_energy_with_fermi_level_at_valence_band_top_eV": {"0": -0.11}, "formation_energy_with_fermi_level_in_mid_gap_eV": -0.11, "growth_for_these_energies": {"favours_the_defect": "most", "chemical_potentials_from_elements_at_0_K_eV": {"Sn": -3.41, "Ti": -7.78}, "in_equilibrium_with": ["the phases into which the crystal would decompose, in its place", "solid SnO₂ from the Materials Project", "solid TiO₂ from the Materials Project"]}}, "ground_state": {"method": "r²SCAN", "program": "our DFT code", "energy_above_hull_meV_per_atom": 34, "magnetic_order": "none"}, "notes_on_the_results": {"notes": ["Its formation energy is below zero at every Fermi level, so either the crystal takes up this defect in bulk, or a competing phase that would limit it isn't listed.", "Charges from +2 to −2 were calculated, in a supercell of 90 atoms whose images lie 9.9 Å apart. There, at one mean-value k-point, away from Γ, VASP relaxed 19 defect structures with PBEsol, and then, with r²SCAN, the best at each charge that the defect held. A relaxation stops, often at its first step in the second functional, once it is predicted to gain under 4 meV more in the first or 8 meV in the second, and that gain is counted. One that runs out of steps may have up to 50 meV left. The size correction (after Kumagai and Oba) uses a static permittivity of 19 to 59 by axis. Of three sites it is on the one that is lowest at a charge of 0, by 0.15 and 0.19 eV in PBEsol. Its other charges were started only there, and on another site its levels may differ.", "Aligned by the mean electrostatic potential, HSE06's valence-band top lies 0.76 eV below r²SCAN's, and its conduction-band bottom 0.50 eV above r²SCAN's, whose gap is 2.41 eV with the supercell's settings. These values leave out spin–orbit coupling, which hardly changes the ground state's gap. Unless it is said below, a deep level stays put while those edges move, so its depth changes by that edge's shift.", "At a charge of 0, it has 6 O at 2.03 to 2.10 Å, where Ti had 6 O at 1.84 to 2.25 Å. At a charge of +1 the defect has the localised hole. 78% of its orbital is on one O. The O's bond to Ti, of 2.03 Å, lengthens by 0.23 Å, and its 2 bonds to Sn, of 2.04 Å, lengthen by 0.09 Å.", "At a charge of +2 it or the atoms near it can rearrange, but the best such structure that was found misses being stable by 0.36 eV where it comes nearest: it has 6 O at 1.97 to 2.18 Å, where Ti had 5 O at 1.84 to 1.96 Å, and lies 0.4 Å off the site, and one O atom has moved 1.0 Å off its site, and two O have formed a bond of 1.54 Å.", "These energies put the crystal 34 meV per atom above its competing phases of other formulas, so it is taken as level with them, which narrows the chemical potentials' range or fixes them.", "The following capture's numbers are only for information, and aren't settled, since the energy of one of its two charges isn't. At a charge of +1 the defect can capture an electron from the conduction-band bottom, which frees 3.31 eV. The atoms then move, by 2.5 amu^½ Å in mass-weighted distance, and give 1.05 eV to phonons, so the emission peaks at 2.25 eV. Of that relaxation, 0.30 eV is the correction for the cell's size, mostly for the ions' polarisation beyond it. The motion and its forces are only those within the cell. By the forces that set off that motion, the phonons' mean energy is 55 meV, and so the Huang–Rhys factor is 19. That makes the band 0.56 eV wide at half its height in the cold, and 0.64 eV at 300 K. The two states' parabolas cross 1.2 eV up, which is the classical barrier to capture without light. Any error in HSE06's gap passes into these energies.", "A hole traps itself beside it by 0.36 eV, and in the perfect crystal by 0.37 eV, so the defect hardly binds it, and the energy and levels at a charge of +1 aren't counted.", "These numbers aren't settled, and are only for information. With the Fermi level at the valence-band top, the formation energy came out at −0.11 eV at a charge of +2 and −0.47 eV at +1. A localised carrier's energy is from an orbital of the distorted cell without it, and moves with its band edge from r²SCAN to HSE06. Counted from the valence-band top, the runs put the level (+1/0) at 0.36 eV.", "The remaining notes are on the crystal's structure and ground state.", "Another structure of this formula, one from the Materials Project in space group Cmmm, lies 9 meV per atom below the crystal."], "on_the_method": {"known_error": "This sort of defect wasn't checked systematically, but donors' levels deeper than 0.1 eV were 0.4 eV from measured ones on average, and anion vacancies' 0.6 eV; formation energies were 0.5 eV off for Schottky and Frenkel pairs, nearly all in halides, and a like calculation of neutral oxygen vacancies was 0.8 eV off."}}, "run_times": {"this_property": ["Our DFT code, r²SCAN single point (18 atoms, 48 k-points): 13 s on 4 vCPUs (AMD EPYC).", "Our DFT code, HSE06 single point (18 atoms, 48 k-points): 56 s on 16 vCPUs (AMD EPYC).", "Our DFT code, r²SCAN single point with band energies (18 atoms, 100 k-points, bands at 4 k-points): 22 s on 4 vCPUs (AMD EPYC).", "Our DFT code, r²SCAN DFPT Γ-point phonons, permittivity and Born charges with their ground state (18 atoms, 75 k-points, further k-points of its own for the field's response): 65 s on 16 vCPUs (AMD EPYC).", "pydefect, finite-size charge corrections, 20 runs: 2 to 9 s each on 4 vCPUs, summing to 64 s.", "Its runs, timed or not, include those on the perfect crystal, and any on an element, but not those behind its hull of competing phases."]}}